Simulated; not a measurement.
{"material": "amorphous Ti₃₈Zr₃₀Nb₁₉Si₁₃ oxide", "nominal_atomic_percent": {"Nb": 6.14, "O": 67.69, "Si": 4.2, "Ti": 12.28, "Zr": 9.69}, "how_its_cells_were_made": "The learned potential PET-MAD-S 1.6 cooled 6 melts of about 99 atoms (starting temperature 3400 to 3900 K) at 76 to 86 K/ps, with its pressure corrected to DFT's, to 45% of their starting temperature, and then to 300 K in a few ps. VASP, in r²SCAN+rVV10 without spin, then relaxed each glass's atoms and volume at 0 K. Springs kept the hot anions from pairing. So fast a quench leaves more disorder than a real glass has, and the composition may really crystallise or unmix.", "cell": "Number 3 of 6. One cell's values scatter about the glass's.", "atoms_in_the_cell": {"Nb": 6, "O": 67, "Si": 4, "Ti": 12, "Zr": 10}, "structure": {"method": "A learned potential's quench, last relaxed in r²SCAN+rVV10 by our DFT code.", "cubic_cell_side_angstrom": 10.709, "positions_angstrom": {"Nb": [[0.11, 8.62, 2.37], [9.13, 5.41, 2.37], [8.17, 5.29, 10.05], [7.32, 2.2, 2.88], [0.74, 6.58, 10.49], [3.08, 10.53, 3.77]], "O": [[8.22, 5.39, 8.11], [5.91, 8.14, 1.86], [3.12, 3.6, 2.29], [8.26, 3.86, 2.98], [4.63, 2.57, 10.47], [10.41, 7.84, 6.57], [9.15, 4.02, 5.85], [6.93, 2.22, 4.84], [7.68, 3.36, 9.46], [0.83, 0.52, 7.95], [8.23, 0.58, 3.52], [4.71, 8.51, 9.75], [8.44, 1.3, 6.86], [5.92, 5.62, 7.43], [3.27, 6.71, 6.86], [6.06, 2.87, 7.34], [9.77, 6.59, 9.86], [2.96, 10.61, 9.06], [7.95, 6.28, 1.24], [9.46, 4.4, 0.48], [9.0, 8.58, 2.79], [3.71, 1.48, 6.75], [2.13, 7.46, 9.42], [5.11, 6.81, 4.94], [6.13, 8.15, 7.49], [9.2, 0.94, 9.7], [1.91, 2.42, 9.35], [9.42, 9.99, 5.74], [0.82, 8.44, 0.52], [6.0, 0.22, 5.94], [2.22, 1.13, 2.37], [6.45, 10.36, 8.89], [4.26, 5.64, 9.77], [3.6, 7.42, 0.98], [4.92, 9.55, 3.61], [1.64, 9.07, 7.11], [0.28, 4.22, 3.26], [1.04, 3.12, 6.33], [5.63, 3.19, 2.52], [7.11, 7.05, 9.43], [1.7, 5.09, 0.53], [3.99, 10.59, 0.94], [2.05, 0.15, 5.24], [0.1, 2.25, 1.04], [6.12, 0.79, 2.08], [10.02, 3.21, 8.61], [9.13, 6.2, 4.01], [4.66, 4.0, 5.04], [9.32, 9.23, 8.6], [6.35, 4.93, 10.62], [0.01, 10.52, 2.29], [4.3, 9.59, 7.26], [7.22, 9.12, 4.63], [3.23, 8.6, 4.85], [1.24, 5.22, 8.71], [5.15, 5.84, 2.25], [2.81, 5.93, 3.41], [4.2, 1.31, 4.0], [0.5, 8.15, 4.13], [7.88, 7.11, 6.35], [2.4, 9.1, 2.44], [3.7, 4.36, 7.69], [0.14, 6.51, 1.86], [7.92, 9.66, 0.62], [8.11, 2.07, 1.14], [0.91, 5.68, 5.66], [1.28, 0.21, 0.07]], "Si": [[5.38, 9.24, 8.48], [1.66, 0.84, 9.33], [0.86, 0.94, 1.51], [7.16, 6.72, 7.74]], "Ti": [[2.71, 10.65, 7.07], [9.3, 2.5, 10.63], [4.49, 4.47, 3.18], [10.43, 9.59, 7.24], [8.16, 10.19, 9.65], [1.0, 3.47, 8.12], [7.79, 0.44, 5.4], [1.72, 4.88, 2.33], [0.09, 4.21, 5.19], [5.19, 1.99, 5.85], [2.95, 5.94, 8.55], [4.59, 5.45, 6.23]], "Zr": [[5.36, 8.78, 5.55], [4.08, 7.64, 2.94], [7.05, 9.68, 2.45], [5.56, 6.84, 0.3], [8.22, 3.18, 7.4], [4.3, 1.74, 1.55], [5.29, 3.82, 9.16], [2.91, 9.16, 0.14], [9.01, 7.98, 5.02], [1.62, 7.54, 5.78]]}}, "density": {"method": "The volume that VASP's r²SCAN+rVV10 gave after the learned potential's quench.", "known_error": "It was 4% from the measured density (root mean square) in 45 oxide glasses and dense films.", "g_per_cm3": 4.36}, "thermal_conductivity": {"method": "Calculated by the harmonic theory of Allen and Feldman, in r²SCAN+rVV10 without spin, by our plane-wave PAW DFT code. That relaxed the cell's atoms again at its volume, to 0.003 eV/Å, and found its force constants by perturbation theory, at 500 eV and Γ. They were interpolated to 4×4×4 wavevectors, with the long-ranged forces of the Born charges. A mode's diffusivity sums its couplings to the others by the heat flux, and we gave that sum's delta function a Gaussian's standard deviation of 1.2 meV, which is four spacings of the lower half of the modes. The modes have Bose–Einstein statistics, and the structure is frozen at every temperature. Anharmonicity, the long free paths of sound waves, any electrons' heat and a film's interfaces are left out.", "known_error": "It usually reads low, and it failed its check on films. For about 55 bulk oxide glasses at room temperature, it gave a median 0.8 of the measured value, and 0.65 to 1.1 for eight in ten. About a quarter of those were measured as diffusivities, which we multiplied by our own heat capacities. For 19 oxide and nitride films the median was 0.8 too, but that range was 0.5 to 1.6, and it predicted the changes between one laboratory's films no better than assuming none. In–Zn and In–Ga–Zn oxides read 0.45 to 0.75, and no oxide of Hf or Zr could be checked. Other temperatures are nearly unchecked, and the cold values can be much lower still, as Si₃N₄'s was at 100 K.", "at_300_k_w_per_m_k": 0.929, "along_x_y_and_z_at_300_k_w_per_m_k": [0.872, 0.903, 1.01], "by_temperature_w_per_m_k": {"100 K": 0.439, "150 K": 0.622, "200 K": 0.757, "250 K": 0.856, "300 K": 0.929, "400 K": 1.02, "500 K": 1.08, "600 K": 1.11}}, "dielectric_response": {"method": "Perturbation theory in r²SCAN+rVV10 by our DFT code, on a shifted 2×2×2 mesh, with the ions' part from the harmonic modes at Γ. One soft mode can dominate that part in a cell.", "known_error": "These weren't themselves checked against measurements. In 356 oxide cells both constants were a median 2% above those of a method in VASP, whose static constant erred by about 25% against measured oxides. That one was 1.6 to 1.8 times too high for five of nine films with much La or Zr, and only 0.4 to 0.6 of the four highest measured constants, those of Nb₂O₅, SrTa₂O₆, LaLuO₃ and a bismuth borate.", "electronic_dielectric_constant": 4.6, "static_dielectric_constant": 21.7, "mean_born_charges_e": {"Nb": 5.83, "O": -2.43, "Si": 3.9, "Ti": 4.86, "Zr": 5.38}}, "run_times": ["r²SCAN+rVV10 relaxation, perturbation theory with a field and Allen–Feldman sums in our DFT code (99 atoms): 454 s on 16 vCPUs (AMD EPYC)."]}